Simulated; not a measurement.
{"series": "Ni adatoms on free-standing monolayers", "what_changes": "the monolayer", "about": "These values are gathered from the members' own records, and the series may have further members that aren't given here. A pair of members is compared in the methods that have both. The methods disagree on it if two put it in opposite orders, each by more than any stated margin, and it's otherwise too close to tell if one is within that margin. Signs are counted likewise. A percentage is null where the mean size is within the margin. Agreement between methods doesn't show that they're right.", "quantities": [{"quantity": "barrier for hopping, in the easiest direction, in eV", "methods_and_checks": ["Plane-wave PAW in the DFT code. Sites and paths were searched on a learned potential that was corrected to each member's first method, and were converged in every semilocal one, while any hybrid's values are single points. A barrier for hopping is the highest saddle on the lowest route that was found from the adatom's lowest site to a copy of it, less that site's energy. On flat faces, mostly of metals, r²SCAN+rVV10's barriers have a median error of 26% against 87 measurements, which misses our mark of 20%. Only 9 of them weren't on metals."], "members": [{"member": "graphene", "note": "Its own record lists a doubt.", "r²SCAN+rVV10": 0.256, "rev-vdW-DF2": 0.192, "PBEsol": 0.369}, {"member": "monolayer 1T-HfSe₂", "note": "Its own record lists a doubt.", "r²SCAN+rVV10": 0.965, "rev-vdW-DF2": 0.888, "PBEsol": 1.035, "HSE06": 0.943}, {"member": "monolayer 1T-HfS₂", "note": "Its own record lists a doubt.", "r²SCAN+rVV10": 1.006, "rev-vdW-DF2": 0.943, "PBEsol": 1.122, "HSE06": 0.914}, {"member": "monolayer 1T-PtSe₂", "note": "Its own record lists a doubt.", "r²SCAN+rVV10": 0.423, "rev-vdW-DF2": 0.357, "PBEsol": 0.494, "HSE06": 0.111}, {"member": "monolayer 1T-PtS₂", "note": "Its own record lists a doubt.", "r²SCAN+rVV10": 0.307, "rev-vdW-DF2": 0.296, "PBEsol": 0.346, "HSE06": 0.182}, {"member": "monolayer 1T-SnS₂", "note": "Its own record lists a doubt.", "r²SCAN+rVV10": 1.612, "rev-vdW-DF2": 1.428, "PBEsol": 1.448, "HSE06": 1.169}, {"member": "monolayer 1T-ZrS₂", "note": "Its own record lists a doubt.", "r²SCAN+rVV10": 1.064, "rev-vdW-DF2": 1.016, "PBEsol": 1.187, "HSE06": 0.968}, {"member": "monolayer MoSe₂", "note": "Its own record lists a doubt.", "r²SCAN+rVV10": 0.98, "rev-vdW-DF2": 0.883, "PBEsol": 0.962, "HSE06": 0.889}, {"member": "monolayer MoS₂", "note": "Its own record lists a doubt.", "r²SCAN+rVV10": 0.907, "rev-vdW-DF2": 0.829, "PBEsol": 0.912, "HSE06": 0.783}, {"member": "monolayer WSe₂", "note": "Its own record lists a doubt.", "r²SCAN+rVV10": 1.064, "rev-vdW-DF2": 0.951, "PBEsol": 1.04, "HSE06": 0.966}, {"member": "monolayer WS₂", "note": "Its own record lists a doubt.", "r²SCAN+rVV10": 0.977, "rev-vdW-DF2": 0.885, "PBEsol": 0.973, "HSE06": 0.855}, {"member": "monolayer h-BN", "note": "Its own record lists a doubt.", "rev-vdW-DF2": 0.409, "PBEsol": 0.331}], "agreement": {"margin": 0.02, "all methods": {"on_each_member's_sign": {"agree": 12, "disagree": 0}, "on_each_pair's_order": {"agree": 54, "disagree": 6, "too_close_to_tell": 6}}, "PBEsol against rev-vdW-DF2": {"on_each_member's_sign": {"agree": 12, "disagree": 0}, "on_each_pair's_order": {"agree": 57, "disagree": 3, "too_close_to_tell": 6}, "mean_difference": 0.0952, "mean_absolute_difference_as_percent_of_the_mean_size": 14.3, "mean_absolute_difference_in_changes_between_members_as_percent_of_their_mean_size": 20.6}, "r²SCAN+rVV10 against rev-vdW-DF2": {"on_each_member's_sign": {"agree": 11, "disagree": 0}, "on_each_pair's_order": {"agree": 50, "disagree": 0, "too_close_to_tell": 5}, "mean_difference": 0.0812, "mean_absolute_difference_as_percent_of_the_mean_size": 10.3, "mean_absolute_difference_in_changes_between_members_as_percent_of_their_mean_size": 11.7}, "HSE06 against rev-vdW-DF2": {"on_each_member's_sign": {"agree": 10, "disagree": 0}, "on_each_pair's_order": {"agree": 38, "disagree": 2, "too_close_to_tell": 5}, "mean_difference": -0.0696, "mean_absolute_difference_as_percent_of_the_mean_size": 10.0, "mean_absolute_difference_in_changes_between_members_as_percent_of_their_mean_size": 34.2}}}, {"quantity": "adsorption energy, in eV", "methods_and_checks": ["Plane-wave PAW in the DFT code. Sites and paths were searched on a learned potential that was corrected to each member's first method, and were converged in every semilocal one, while any hybrid's values are single points. An adsorption energy is from the clean slab and the free atom, and is negative where the atom binds. Against 26 measured adsorption energies of metal atoms, nearly all on metals, r²SCAN+rVV10's median error is 26% (0.53 eV; always guessing the measured median gives 15%), and it binds too strongly in 21. That misses our mark of 10%."], "members": [{"member": "graphene", "note": "Its own record lists a doubt.", "r²SCAN+rVV10": -1.187, "rev-vdW-DF2": -1.551, "PBEsol": -2.093}, {"member": "monolayer 1T-HfSe₂", "note": "Its own record lists a doubt.", "r²SCAN+rVV10": -4.008, "rev-vdW-DF2": -4.248, "PBEsol": -5.008, "HSE06+D3(BJ)": -3.198}, {"member": "monolayer 1T-HfS₂", "note": "Its own record lists a doubt.", "r²SCAN+rVV10": -4.221, "rev-vdW-DF2": -4.443, "PBEsol": -5.247, "HSE06+D3(BJ)": -3.345}, {"member": "monolayer 1T-PtSe₂", "note": "Its own record lists a doubt.", "r²SCAN+rVV10": -2.711, "rev-vdW-DF2": -2.95, "PBEsol": -3.568, "HSE06+D3(BJ)": -1.62}, {"member": "monolayer 1T-PtS₂", "note": "Its own record lists a doubt.", "r²SCAN+rVV10": -2.923, "rev-vdW-DF2": -3.171, "PBEsol": -3.72, "HSE06+D3(BJ)": -1.913}, {"member": "monolayer 1T-SnS₂", "note": "Its own record lists a doubt.", "r²SCAN+rVV10": -4.37, "rev-vdW-DF2": -4.653, "PBEsol": -5.238, "HSE06+D3(BJ)": -3.397}, {"member": "monolayer 1T-ZrS₂", "note": "Its own record lists a doubt.", "r²SCAN+rVV10": -4.505, "rev-vdW-DF2": -4.721, "PBEsol": -5.524, "HSE06+D3(BJ)": -3.598}, {"member": "monolayer MoSe₂", "note": "Its own record lists a doubt.", "r²SCAN+rVV10": -2.84, "rev-vdW-DF2": -3.01, "PBEsol": -3.594, "HSE06+D3(BJ)": -2.117}, {"member": "monolayer MoS₂", "note": "Its own record lists a doubt.", "r²SCAN+rVV10": -3.271, "rev-vdW-DF2": -3.424, "PBEsol": -4.042, "HSE06+D3(BJ)": -2.423}, {"member": "monolayer MoTe₂", "note": "Its own record lists a doubt, and the adatom is only metastable on the surface. A rearranged structure has an adsorption energy of -3.94 eV in r²SCAN+rVV10.", "r²SCAN+rVV10": -2.93, "rev-vdW-DF2": -3.098, "PBEsol": -3.671, "HSE06+D3(BJ)": -2.29}, {"member": "monolayer WSe₂", "note": "Its own record lists a doubt.", "r²SCAN+rVV10": -2.591, "rev-vdW-DF2": -2.789, "PBEsol": -3.388, "HSE06+D3(BJ)": -1.924}, {"member": "monolayer WS₂", "note": "Its own record lists a doubt.", "r²SCAN+rVV10": -2.991, "rev-vdW-DF2": -3.171, "PBEsol": -3.805, "HSE06+D3(BJ)": -2.205}, {"member": "monolayer h-BN", "note": "Its own record lists a doubt.", "r²SCAN+rVV10": -0.656, "rev-vdW-DF2": -1.139, "PBEsol": -1.527, "HSE06+D3(BJ)": -0.213}], "agreement": {"margin": 0.02, "all methods": {"on_each_member's_sign": {"agree": 13, "disagree": 0}, "on_each_pair's_order": {"agree": 71, "disagree": 4, "too_close_to_tell": 3}}, "rev-vdW-DF2 against r²SCAN+rVV10": {"on_each_member's_sign": {"agree": 13, "disagree": 0}, "on_each_pair's_order": {"agree": 76, "disagree": 0, "too_close_to_tell": 2}, "mean_difference": -0.243, "mean_absolute_difference_as_percent_of_the_mean_size": 8.1, "mean_absolute_difference_in_changes_between_members_as_percent_of_their_mean_size": 7.4}, "PBEsol against r²SCAN+rVV10": {"on_each_member's_sign": {"agree": 13, "disagree": 0}, "on_each_pair's_order": {"agree": 76, "disagree": 0, "too_close_to_tell": 2}, "mean_difference": -0.863, "mean_absolute_difference_as_percent_of_the_mean_size": 28.6, "mean_absolute_difference_in_changes_between_members_as_percent_of_their_mean_size": 8.9}, "HSE06+D3(BJ) against r²SCAN+rVV10": {"on_each_member's_sign": {"agree": 12, "disagree": 0}, "on_each_pair's_order": {"agree": 61, "disagree": 3, "too_close_to_tell": 2}, "mean_difference": 0.815, "mean_absolute_difference_as_percent_of_the_mean_size": 25.7, "mean_absolute_difference_in_changes_between_members_as_percent_of_their_mean_size": 18.2}}}]}